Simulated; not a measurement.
{"formula": "Yb3SbIBr2", "space_group": "P4/mmm", "property": "relaxed structure and formation energy", "method": {"name": "r²SCAN+rVV10", "program": "our DFT code", "known_error": "On compounds with a large volume per atom in our tests, it missed measured formation enthalpies by 0.06 eV per atom and volumes by 1.7% on average. Its competing phases and elements may have used any of our builds. Put on one zero, their energies agreed within 0.13 meV per atom in nine of ten, but about one magnetic run in fifty ended in another state."}, "notes": ["A learned potential took the relaxation's first steps, and DFT finished it. No distortion of lower symmetry was looked for, except any that an order of spins or orbitals brings, so the crystal may be unstable against one.", "The hull is built from a list of measured and predicted phases of these elements, in the same method. Most of those were relaxed by a learned potential and then loosely by DFT, which in a few left the potential's cell as it was.", "A label such as Yb1 counts that element's sites, in the structure's order.", "Our list of phases has no other structure of this formula, so none was compared.", "r²SCAN binds trivalent Yb too weakly, by about 0.6 eV for each Yb atom beyond its usual error, and divalent YbCl₂ by 0.4, in our tests against measurement."], "caution": "Some of these results are doubtful; see the notes after them.", "structure": {"cell": {"a": 6.124, "c": 5.974}, "sites": [["Yb", "1a", 0, 0, 0], ["Yb", "2e", 0, 0.5, 0.5], ["Sb", "1b", 0, 0, 0.5], ["I", "1d", 0.5, 0.5, 0.5], ["Br", "2f", 0, 0.5, 0]], "relaxed_in": "r²SCAN+rVV10", "before_relaxation": {"source": "a calculated one from the Open Quantum Materials Database", "space_group": "P4/mmm", "cell": {"a": 6.226, "c": 6.051}, "sites": [["Yb", "1a", 0, 0, 0], ["Yb", "2e", 0, 0.5, 0.5], ["Sb", "1b", 0, 0, 0.5], ["I", "1d", 0.5, 0.5, 0.5], ["Br", "2f", 0, 0.5, 0]]}}, "values": {"formation_energy_eV_per_atom": -1.72, "energy_above_hull_meV_per_atom": 27, "cohesive_energy_eV_per_atom": 3.71, "band_gap_eV": 0.0, "states_at_fermi_level_per_eV_per_atom": 0.1, "unenhanced_sommerfeld_coefficient_mJ_per_K2_per_mol_of_atoms": 0.25, "density_g_per_cm3": 6.88, "volume_Å3_per_atom": 32.01, "magnetic_order": "none", "formation_energy_with_spin_orbit_eV_per_atom": -1.678, "band_gap_with_spin_orbit_eV": 0.0, "states_at_fermi_level_with_spin_orbit_per_eV_per_atom": null, "dimensions_of_bonding": 3, "is_polar": false, "nearest_neighbours_Å": {"Yb–Br": 2.99, "Yb–Sb": 2.99, "Yb–I": 3.06}, "neighbours": {"Yb1": "2 Sb at 2.99 Å and 4 Br at 3.06 Å", "Yb2": "2 Br at 2.99 Å, 2 Sb at 3.06 Å and 2 I at 3.06 Å", "Sb": "6 Yb (2 at 2.99 and 4 at 3.06 Å) [octahedron]", "I": "4 Yb at 3.06 Å", "Br": "4 Yb (2 at 2.99 and 2 at 3.06 Å)"}, "lowest_mixture_of_other_formulas": [{"formula": "Yb5Sb3Br", "space_group": "P6_3/mcm", "share_of_atoms": 0.429, "formation_energy_eV_per_atom": -1.385, "structure_is_by_analogy": true}, {"formula": "YbBr2", "space_group": "P-3m1", "share_of_atoms": 0.357, "formation_energy_eV_per_atom": -2.183, "structure_is_by_analogy": true}, {"formula": "YbI2", "space_group": "P-3m1", "share_of_atoms": 0.214, "formation_energy_eV_per_atom": -1.744, "structure_is_from": "the Materials Project"}], "energy_above_that_mixture_meV_per_atom": 27}, "notes_on_the_results": {"notes": ["The values with spin–orbit coupling rest on a further run, with no atom moved. All the others leave it out. In our tests on six compounds, our DFT code and VASP differed by 0.01 eV per atom on average in the coupling's effect on the formation energy. The states vary steeply with energy near the Fermi level, so their average can be far from the density at that level itself.", "The states at the Fermi level are averaged over about 0.1 eV. Its bands overlap so little that this average may be what gives it most of them, so they and the Sommerfeld coefficient are only rough.", "Through its 4 Br, Yb1 shares corners with 12 Yb (Yb–Br–Yb 90 to 180°). Through its 2 I and 2 Br, Yb2 shares corners with 12 Yb (Yb–Br/I–Yb 90 to 180°). That count leaves out Sb.", "The formation energy is relative to fcc Yb, rhombohedral Sb, solid I₂ and solid Br₂.", "No lower state came from starting with parallel spins.", "It has no gap, as the valence and conduction bands overlap, by at least 0.10 eV. r²SCAN puts ytterbium's filled 4f states too high, which often closes a gap. In that functional the crystal's electrons nearly fill whole bands, so the real one may well be a semiconductor.", "With spin–orbit coupling it has no gap, as the valence and conduction bands touch. Without it there is none, as they overlap by at least 0.10 eV."]}, "run_times": {"relaxation_and_ground_state": ["The learned potential PET-MAD, first guess at the structure, which DFT may not use (7 atoms): 7 s on 4 vCPUs (AMD EPYC).", "Our DFT code, r²SCAN+rVV10 single point, 4 runs (7 atoms): from 10 s (128 k-points, light settings) to 20 s (384 k-points) on 4 vCPUs (Intel Xeon), summing to 60 s.", "Our DFT code, r²SCAN+rVV10 relaxation (7 atoms, 5×5×5 k-mesh, 6 steps): 19 s on 4 vCPUs (Intel Xeon).", "Our DFT code, r²SCAN+rVV10 relaxation (7 atoms, 180 k-points, 2 steps): 5 s on 16 vCPUs (Intel Xeon).", "Our DFT code, r²SCAN+rVV10 single point (7 atoms, 128 k-points, spin-polarised, light settings): 55 s on 4 vCPUs (Intel Xeon).", "Our DFT code, r²SCAN+rVV10 single point with band energies, 2 runs (7 atoms, 200 k-points): 10 s (bands at 113 k-points) and 11 s (bands at 334 k-points) on 16 vCPUs (Intel Xeon).", "Our DFT code, r²SCAN+rVV10 single point with band energies (7 atoms, 200 k-points, bands at 12 k-points): 12 s on 4 vCPUs (Intel Xeon).", "Our DFT code, r²SCAN+rVV10 single point with density of states (7 atoms, 5×5×5 k-mesh, 10×10×10 k-mesh for the density of states): 10 s on 16 vCPUs (Intel Xeon).", "Our DFT code, r²SCAN+rVV10+SOC single point with density of states (7 atoms, 5×5×5 k-mesh, 10×10×10 k-mesh for the density of states): 28 s on 16 vCPUs (Intel Xeon).", "Our DFT code, r²SCAN+rVV10+SOC single point with band energies (7 atoms, 5×5×5 k-mesh, bands at 13 k-points): 10 s on 16 vCPUs (Intel Xeon).", "Together these used 30 vCPU-minutes."]}}